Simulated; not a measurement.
{"formula": "RbZn2(BO3)Cl2", "space_group": "R32", "property": "point defect", "of": {"defect": "Cl on O's site"}, "method": {"name": "r²SCAN supercell at one k-point, searched from several starting structures in PBEsol, relaxed in VASP, given its energies by single points in our DFT code, corrected for its size, and set against HSE06's band edges", "program": "VASP 6.6.1 for the supercells' structures, with our DFT code for their energies, our DFT code for the band edges and the permittivity, and pydefect 0.10.1 for the correction", "known_error": "This sort of defect wasn't checked systematically, but donors' levels deeper than 0.1 eV were 0.4 eV from measured ones on average, and anion vacancies' 0.6 eV; formation energies were 0.5 eV off for Schottky and Frenkel pairs, nearly all in halides, and a like calculation of neutral oxygen vacancies was 0.8 eV off. All those tests but the oxygen vacancies' had VASP's energies for the supercells, and not our DFT code's. The cells weren't relaxed again in our DFT code, which would usually change the energies only slightly."}, "notes": ["Charges from +1 to −1 were calculated, in a supercell of 54 atoms whose images lie 9.9 Å apart. There, at one mean-value k-point, away from Γ, VASP relaxed twelve defect structures with PBEsol, and then, with r²SCAN, the best at each charge that the defect held. A relaxation stops, often at its first step in the second functional, once it is predicted to gain under 4 meV more in the first or 8 meV in the second, and that gain is counted. One that runs out of steps may have up to 50 meV left. The size correction (after Kumagai and Oba) uses a static permittivity of 4.5 to 5.2 by axis.", "The remaining notes are on the crystal's structure and ground state.", "The gap in r²SCAN is typically 20 to 30% too narrow, by our tests."], "structure": {"cell": {"a": 4.972, "c": 27.379}, "sites": [["Rb", "3a", 0, 0, 0], ["Zn", "6c", 0, 0, 0.1926], ["B", "3b", 0, 0, 0.5], ["O", "9e", 0.7236, 0, 0.5], ["Cl", "6c", 0, 0, 0.275]], "relaxed_in": "r²SCAN", "starting_structure": "a calculated one from the Open Quantum Materials Database"}, "values": {"host_band_gap_eV": 5.61, "stable_charges": [1, -1], "transition_levels": [{"charges": "+1/-1", "above_valence_band_eV": 3.91, "below_conduction_band_eV": 1.7}], "formation_energy_with_fermi_level_at_valence_band_top_eV": {"+1": -1.27, "0": 3.21, "-1": 6.55}, "formation_energy_with_fermi_level_in_mid_gap_eV": 1.53, "growth_for_these_energies": {"favours_the_defect": "most", "chemical_potentials_from_elements_at_0_K_eV": {"Cl": -2.08, "O": -3.32}, "in_equilibrium_with": ["elemental Zn", "solid Zn₄B₆O₁₃ from the Materials Project", "solid Rb₂ZnCl₄ from the Materials Project", "solid RbZnCl₃ from OQMD"]}, "opposite_growth": {"chemical_potentials_from_elements_at_0_K_eV": {"Cl": -1.29, "O": -1.1}, "in_equilibrium_with": ["O₂ gas at 1000 K and 1 bar", "solid ZnO from the Materials Project", "solid Zn₄B₆O₁₃ from the Materials Project", "solid RbCl from the Materials Project"], "adds_to_formation_energy_eV": 1.44}}, "ground_state": {"method": "r²SCAN", "program": "our DFT code", "energy_above_hull_meV_per_atom": 0, "magnetic_order": "none"}, "notes_on_the_results": {"notes": ["Aligned by the mean electrostatic potential, HSE06's valence-band top lies 0.90 eV below r²SCAN's, and its conduction-band bottom 0.34 eV above r²SCAN's, whose gap is 4.37 eV with the supercell's settings. Unless it is said below, a deep level stays put while those edges move, so its depth changes by that edge's shift.", "The formation energies and levels are from single points in our DFT code with r²SCAN, at the same k-point, on the structures that VASP relaxed: the perfect cell's and the defect's at charges of +1, 0 and −1. The elements' energies are our DFT code's too, as the chemical potentials are. The structures, the spins and the orbitals that decide which states count are VASP's. So are r²SCAN's own gap and band edges above.", "The level (+1/−1) takes more than one electron at once (negative U), and there the charge 0 lies 0.58 eV higher.", "At a charge of +1, it has 1 B at 1.92 Å and 2 Zn at 2.44 to 2.53 Å, where O had 1 B at 1.37 Å and 2 Zn at 1.95 Å, and lies 0.8 Å off the site. At a charge of −1, it has 1 Zn at 2.26 Å, 1 B at 3.10 Å and 1 Rb at 3.16 Å, where O had 1 B at 1.37 Å and 2 Zn at 1.95 Å (of which 1 Zn is now 3.46 Å away), and lies 2.6 Å off the site, and one Cl atom has moved 2.1 Å away from the defect's site.", "Cl₂ and O₂ are taken as no richer than at 1000 K and 1 bar, and all else is at 0 K. With the Fermi level less than 1.27 eV above the valence-band top its energy is below zero, so it would form until it had pushed the Fermi level back. The supercell's shape and volume were held, and the strain around this Cl reaches its images, so the formation energies may be too high or too low.", "At a charge of −1 it has moved so far that it is really an interstitial beside a vacancy. Only the nearest neighbours are listed, so longer bonds may be left out. HSE06 often makes so wide a gap too narrow, by a few tenths of an eV or, in the widest, by over 2 eV, so levels may lie further from one edge or both than is given, and one just inside the true gap may be missed. The edges' error also passes into the formation energies of charged states, and of those with a shallow or localised carrier."]}, "run_times": {"this_property": ["Our DFT code, r²SCAN single point (9 atoms, 49 k-points): 8 s on 4 vCPUs (AMD EPYC).", "Our DFT code, HSE06 single point with band energies (9 atoms, 32 k-points, bands at 1 k-point): 23 s on 16 vCPUs (AMD EPYC).", "Our DFT code, r²SCAN single point with band energies (9 atoms, 108 k-points, bands at 4 k-points): 10 s on 4 vCPUs (AMD EPYC).", "Our DFT code, r²SCAN DFPT Γ-point phonons, permittivity and Born charges with their ground state (9 atoms, 49 k-points, further k-points of its own for the field's response): 23 s on 16 vCPUs (AMD EPYC).", "pydefect, finite-size charge corrections, 10 runs: 2 to 3 s each on 4 vCPUs (AMD EPYC), summing to 22 s.", "Our DFT code, r²SCAN single point, 4 runs (54 atoms, 1 k-point): from 38 s to 86 s (spin-polarised) on 4 vCPUs (Intel Xeon), summing to 3.4 min.", "Its runs, timed or not, include those on the perfect crystal, and any on an element, but not those behind its hull of competing phases."]}}